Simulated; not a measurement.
{"formula": "Zr2O(PO4)2", "space_group": "Cmce", "property": "band gap under pressure", "method": {"name": "r²SCAN, from cells of slightly less and more volume with the shape and atoms relaxed, at 0 K", "program": "dft", "known_error": "In our tests of r²SCAN on nine mostly stiff crystals without moments, the gap's dE/d ln V was on average 1.0 eV from the measured one and its dE/dP 7 meV per GPa, though a soft crystal's error per GPa can be many times that."}, "notes": ["The remaining notes are on the crystal's structure and ground state.", "The gap in r²SCAN is typically 20 to 30% too narrow, by our tests."], "structure": {"cell": {"a": 6.666, "b": 8.704, "c": 11.925}, "sites": [["Zr", "8f", 0, 0.2057, 0.0627], ["P", "8f", 0, 0.1068, 0.3533], ["O", "4a", 0, 0, 0], ["O", "8f", 0, 0.0632, 0.6228], ["O", "8f", 0, 0.1383, 0.229], ["O", "16g", 0.1754, 0.1904, 0.415]], "relaxed_in": "r²SCAN", "starting_structure": "a measured one from the Crystallography Open Database"}, "values": {"gap_slope_with_pressure_meV_per_GPa": 31.3, "gap_slope_with_log_volume_eV": -4.97, "least_direct_gap_slope_with_log_volume_eV": -5.32, "hydrostatic_bulk_modulus_GPa": 159}, "ground_state": {"method": "r²SCAN", "program": "dft", "energy_above_hull_meV_per_atom": 0, "band_gap_eV": 4.88, "magnetic_order": "none"}, "notes_on_the_results": {"notes": ["With 2% less and more volume (steps of 0.02 in ln V), and the shape and atoms relaxed, the pressure changes by +3.30 and −3.05 GPa, which is a bulk modulus of 159 GPa. Each 1% of volume changes a by 0.45%, b by 0.30% and c by 0.26%.", "The r²SCAN gap changes by +98 meV when squeezed and by −101 meV when stretched, so dE/d ln V is −4.97 eV and dE/dP is 31.3 meV per GPa.", "The least direct gap changes by +104 meV when squeezed and by −109 meV when stretched, so its dE/d ln V is −5.32 eV and its dE/dP is 33.5 meV per GPa."]}, "run_times": {"this_property": ["r²SCAN relaxation in a fixed cell, 6 runs (26 atoms, 144 k-points): from 13 s (3 steps) to 25 s (6 steps) on 16 vCPUs (AMD EPYC), summing to 1.9 min.", "r²SCAN single point with band energies, 3 runs (26 atoms, bands at 22 k-points): from 7 s (30 k-points) to 7 s (32 k-points) on 16 vCPUs (AMD EPYC), summing to 21 s.", "Together these used 36 vCPU-minutes."]}}